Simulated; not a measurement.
{"formula": "La2Rh4CuSn3", "space_group": "P-4m2", "property": "optical response and colour of a metal", "method": {"name": "r²SCAN", "program": "dft", "known_error": "In our tests on 21 metals, its reflectance near 633 nm missed the measured one by 4 percentage points in the median, but by 19 to 28 in copper, TiN and AuAl₂, and in an earlier test by 38 in VN."}, "notes": ["The spectrum is that of independent particles, without local fields or spin–orbit coupling. The free electrons' damping isn't calculated, but taken as 0.1 eV. The transitions between bands are smeared by 0.1 eV, and their lifetimes, which would smooth peaks and dips, are left out.", "A reflectance is a flat surface's at normal incidence, and the colour is that of its mirror reflection in daylight. They and ε are means over polarisations. The film is free-standing and has that mean ε, and the sunlight is AM1.5G. The sphere is far smaller than the wavelength, and a value for a range is a mean over photon energy.", "r²SCAN misplaces the f levels of La, so the transitions from or to them are unreliable.", "The lowest plasmon is taken as the first energy at which ε₁ rises through zero with an ε₂ under 2, or under 5 if that zero is sharp. The strongest peak of energy loss can lie far higher. Over 8 eV ε₁ often grazes zero, so the plasmon can be many eV wide, and another zero could have counted. Its energy hasn't been tested against measurement."], "values": {"unscreened_plasma_energy_of_free_electrons_eV": 3.41, "least_unscreened_plasma_energy_over_polarisations_eV": 2.47, "polarisation_of_plasmon_and_onset": "across c", "lowest_plasmon_eV": 13.31, "interband_onset_eV": null, "reflectance_percent": {"450 nm": 52, "550 nm": 51, "633 nm": 56, "650 nm": 55}, "permittivity_at_633_nm": {"ε1": -3.1, "ε2": 18}, "interband_ε2": {"0.5 eV": 74, "0.75 eV": 44, "1 eV": 36, "1.25 eV": 26, "1.5 eV": 20, "2 eV": 17, "3 eV": 9.9, "5 eV": 6.1}, "plasmonic_quality_−ε1/ε2_at_633_nm": 0.17, "colour_CIELAB": {"L*": 77, "a*": 3, "b*": 0, "C*": 3}, "sunlight_absorbed_by_an_opaque_piece_percent": 42, "daylight_through_a_10_nm_film_percent": 28, "width_of_hyperbolic_range_eV": 0.0, "absorption_of_a_small_sphere_in_water_um2_per_um3": {"400 to 700 nm": 19, "700 to 1350 nm": 6.1}, "mean_interband_ε2_from_800_to_2500_nm": 36}, "structure": {"cell": {"a": 4.366, "c": 10.96}, "sites": [["La", "2g", 0, 0.5, 0.2601], ["Rh", "1a", 0, 0, 0], ["Rh", "1b", 0.5, 0.5, 0], ["Rh", "2g", 0, 0.5, 0.6319], ["Cu", "1c", 0.5, 0.5, 0.5], ["Sn", "1d", 0, 0, 0.5], ["Sn", "2g", 0, 0.5, 0.8706]], "relaxed_in": "r²SCAN", "starting_structure": "a calculated one from the Alexandria database"}, "ground_state": {"method": "r²SCAN", "program": "dft", "energy_above_hull_meV_per_atom": 46, "magnetic_order": "none"}, "notes_on_the_results": {"notes": ["The free electrons' plasma energy is 3.41 eV (3.8 across c and 2.5 along c). The plasmon is given for light polarised across c, where the crystal conducts best. That polarisation's ε₁ first rises through zero at 4.34 eV, but with an ε₂ of 6.5 that is too damped to count as a plasmon. The lowest zero that is sharp, or has little loss, is the plasmon at 13.31 eV.", "For light polarised across c, the ε₂ of the transitions between bands is already over 1 at 0.3 eV, the lowest energy that is looked at, so no onset is given. A clear window, in which it stays under 1 just above the plasmon, is looked for only where the plasmon lies under 5 eV.", "At 633 nm, depending on the polarisation, it reflects 57% across c and 53% along c, a contrast of 4 points.", "The absorption of a small sphere of it in water has no strong, clear peak between 0.5 and 5 eV, but rises to 70 μm² per μm³ by 5 eV. The sphere's plasmon needs ε₁ near −3.5 and a small ε₂.", "From 5.14 eV to 7.00 eV, ε₁ is negative for one polarisation and positive for another, and that is the widest of several such stretches. But to count as hyperbolic it has to be larger in size than ε₂ in both, and no such range is 0.05 eV wide. Within that stretch it comes nearest at 6.00 eV, where ε is 0.75 + 5.4i across c and −0.90 + 5.4i along c."]}, "run_times": {"this_property": ["r²SCAN single point with independent-particle optics (10 atoms, 294 k-points, 147-point k-mesh for the optics, 183 bands, k·p interpolation between the k-points): 2.2 min on 4 vCPUs (Intel Xeon)."]}}